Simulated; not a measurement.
{"formula": "SrYB12", "space_group": "P4/mmm", "property": "optical response and colour of a metal", "method": {"name": "r²SCAN", "program": "dft", "known_error": "In our tests on 21 metals, its reflectance near 633 nm missed the measured one by 4 percentage points in the median, but by 19 to 28 in copper, TiN and AuAl₂, and in an earlier test by 38 in VN."}, "notes": ["The spectrum is that of independent particles, without local fields or spin–orbit coupling. The free electrons' damping isn't calculated, but taken as 0.1 eV. The transitions between bands are smeared by 0.1 eV, and their lifetimes, which would smooth peaks and dips, are left out.", "A reflectance is a flat surface's at normal incidence, and the colour is that of its mirror reflection in daylight. They and ε are means over polarisations. The film is free-standing and has that mean ε, and the sunlight is AM1.5G. The sphere is far smaller than the wavelength, and a value for a range is a mean over photon energy. The dip is the lowest clear local minimum from 390 to 750 nm, and its place is only rough.", "The lowest plasmon is taken as the first energy at which ε₁ rises through zero with an ε₂ under 2, or under 5 if that zero is sharp. The strongest peak of energy loss can lie far higher."], "structure": {"cell": {"a": 4.132, "c": 8.275}, "sites": [["Sr", "1a", 0, 0, 0], ["Y", "1b", 0, 0, 0.5], ["B", "2h", 0.5, 0.5, 0.1023], ["B", "2h", 0.5, 0.5, 0.4013], ["B", "8t", 0.2007, 0.5, 0.2533]], "relaxed_in": "r²SCAN", "starting_structure": "a calculated one, made by putting other elements into a structure from the Materials Project or the Crystallography Open Database and relaxing it with the learned potential PET-OMat"}, "values": {"unscreened_plasma_energy_of_free_electrons_eV": 3.95, "least_unscreened_plasma_energy_over_polarisations_eV": 3.22, "polarisation_of_plasmon_and_onset": "across c", "lowest_plasmon_eV": 1.53, "interband_onset_eV": null, "width_of_clear_window_above_plasmon_eV": 0.89, "reflectance_percent": {"450 nm": 28, "550 nm": 20, "633 nm": 13, "650 nm": 12}, "permittivity_at_633_nm": {"ε1": 4.2, "ε2": 1.1}, "dip_in_reflectance": {"wavelength_nm": 720, "reflectance_percent": 8}, "interband_ε2": {"0.5 eV": 8.2, "0.75 eV": 4.2, "1 eV": 10, "1.25 eV": 3.2, "1.5 eV": 1.6, "2 eV": 0.83, "3 eV": 4.8, "5 eV": 8.7}, "colour_CIELAB": {"L*": 51, "a*": -5, "b*": -15, "C*": 15}, "sunlight_absorbed_by_an_opaque_piece_percent": 59, "daylight_through_a_10_nm_film_percent": 81, "width_of_hyperbolic_range_eV": 0.13, "absorption_of_a_small_sphere_in_water_um2_per_um3": {"400 to 700 nm": 4.4, "700 to 1350 nm": 21}, "mean_interband_ε2_from_800_to_2500_nm": 5.4}, "ground_state": {"method": "r²SCAN", "program": "dft", "energy_above_hull_meV_per_atom": 0, "magnetic_order": "none"}, "notes_on_the_results": {"notes": ["The free electrons' plasma energy is 3.95 eV (4.3 across c and 3.2 along c). The plasmon is given for light polarised across c, where the crystal conducts best. With the transitions between bands, the lowest plasmon lies at 1.53 eV, where that polarisation's ε₁ rises through zero and ε₂, with the free electrons' part, is 0.80. By axis, the lowest plasmons are: 1.53 eV across c and 0.64 eV along c.", "Up to 8 eV, the mean ε₂ of the transitions between bands has local peaks of 13 at 0.9 eV and 9.8 at 3.8 eV. For light polarised across c, the ε₂ of the transitions between bands is already over 1 at 0.3 eV, the lowest energy that is looked at, so no onset is given. But it falls under 1 higher up. Counting only energies below 5 eV, it stays there longest from 0.97 eV, and that stretch ends at 2.42 eV. It stays under 1 from the plasmon up to 2.42 eV, which is a clear window of 0.89 eV.", "Between 0.5 and 5 eV, a small sphere of it in water absorbs with its most prominent peak at 1.32 eV, where its cross-section for each volume is 87 μm² per μm³ and ε is −3.5 + 1.2i for the polarisation that absorbs most. The sphere's plasmon needs ε₁ near −3.5 and a small ε₂.", "From 0.67 eV to 0.80 eV the crystal is hyperbolic: ε₁ is negative for one polarisation and positive for another, and in both larger in size than ε₂. The loss matters least at 0.72 eV, where ε is −33 + 7.7i across c and 13 + 6.2i along c. Its lower end is set by the positive ε₁, and just beyond it ε is 3.3 + 4.3i along c. Its upper end is set by the positive ε₁, and just beyond it ε is 22 + 22i along c."]}, "run_times": {"this_property": ["r²SCAN single point with independent-particle optics (14 atoms, 432 k-points, 88 bands, k·p interpolation between the k-points): 41 s on 4 vCPUs (AMD EPYC)."]}}